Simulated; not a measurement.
{"formula": "Ba2Ti11O24", "space_group": "P1", "property": "surface energy and band edges", "of": {"face": "(1 -2 0)", "terminations": ["half a plane of O, with 6 O at 0.80 Å and Ti5O3 at 1.22 Å beneath it as cut", "half a plane of O, with 5 O at 0.83 Å beneath it as cut"]}, "method": {"name": "r²SCAN on a slab", "program": "dft"}, "notes": ["The cut leaves half of one plane on each side, and a face that ends in a whole plane can have very different values.", "The cut breaks 8.4 Ba–O (2.74 to 3.33 Å) and 8.4 Ti–O (1.86 to 2.10 Å) bonds per nm², for the two new faces together.", "The slab's two sides differ, so its energy and stress are their means, and any pair of numbers is in the order of the terminations.", "The slab is bare and stoichiometric. A learned potential (PET-OMat) chose its cut.", "The remaining notes are on the crystal's structure and ground state.", "In a wide-gap oxide of Ti, V, Nb, Ta, Mo or W, the gap in r²SCAN is typically 0 to 15% below the measured edge of absorption, by our tests."], "caution": "Some of these results are doubtful; see the notes after them.", "values": {"mean_surface_energy_J_per_m2": null, "ionisation_energy_eV": null, "electron_affinity_eV": null}, "structure": {"cell": {"a": 7.144, "b": 7.418, "c": 8.898, "alpha": 77.91, "beta": 77.63, "gamma": 84.85}, "sites": [["Ba", "1a", -0.0036, -0.0166, 0.0109], ["Ba", "1a", 0.0157, 0.0104, 0.4391], ["Ti", "1a", 0.2054, 0.5427, 0.7561], ["Ti", "1a", 0.2117, 0.541, 0.4204], ["Ti", "1a", 0.2197, 0.5194, 0.0925], ["Ti", "1a", 0.5, 0.1664, 0.9462], ["Ti", "1a", 0.4989, 0.1859, 0.6048], ["Ti", "1a", 0.5209, 0.1694, 0.2651], ["Ti", "1a", 0.5349, 0.8195, 0.4817], ["Ti", "1a", 0.5348, 0.8181, 0.8375], ["Ti", "1a", 0.8258, 0.4906, 0.3245], ["Ti", "1a", 0.8278, 0.4848, 0.004], ["Ti", "1a", 0.8415, 0.4577, 0.6691], ["O", "1a", 0.0464, 0.641, 0.931], ["O", "1a", 0.0474, 0.6461, 0.603], ["O", "1a", 0.0544, 0.6497, 0.2641], ["O", "1a", 0.3218, 0.3952, 0.5963], ["O", "1a", 0.3264, 0.395, 0.9247], ["O", "1a", 0.3398, 0.4068, 0.2626], ["O", "1a", 0.3632, 0.0905, 0.1489], ["O", "1a", 0.3655, 0.0658, 0.8159], ["O", "1a", 0.3735, 0.0702, 0.4731], ["O", "1a", 0.3507, 0.7287, 0.0121], ["O", "1a", 0.3564, 0.7392, 0.3896], ["O", "1a", 0.3777, 0.7274, 0.6969], ["O", "1a", 0.6486, 0.2859, 0.7236], ["O", "1a", 0.6595, 0.2865, 0.4011], ["O", "1a", 0.6694, 0.2695, 0.0569], ["O", "1a", 0.6514, 0.9482, 0.6178], ["O", "1a", 0.6678, 0.9567, 0.9271], ["O", "1a", 0.6882, 0.9641, 0.2993], ["O", "1a", 0.7062, 0.6075, 0.8319], ["O", "1a", 0.7131, 0.618, 0.4952], ["O", "1a", 0.7141, 0.6061, 0.1613], ["O", "1a", 0.9808, 0.3551, 0.8253], ["O", "1a", 0.9846, 0.3567, 0.1634], ["O", "1a", 0.9841, 0.3625, 0.4936]], "relaxed_in": "r²SCAN", "starting_structure": "a calculated one from the Materials Project", "slab": {"atoms": 222, "thickness_A": 18.9, "surface_cell": {"a": 8.9, "b": 16.59, "gamma": 75.0}}}, "ground_state": {"method": "r²SCAN", "program": "dft", "energy_above_hull_meV_per_atom": 29, "magnetic_order": "none"}, "notes_on_the_results": {"notes": ["As cut, the slab has an electric field inside, from a polar cut or from charge that passes between its sides, and it wasn't relaxed. Another termination of this face needn't have one. Such a field tilts a slab's levels, and makes its energy depend on its thickness. So its figures are unreliable, and none is given as a value."], "on_the_method": {"known_error": "None applies, since it gives no value."}}, "run_times": {"this_property": ["The learned potential PET-OMat, first guess at the structure, which DFT may not use (37 atoms): 13 s on 4 vCPUs (AMD EPYC).", "The learned potential PET-OMat, screening and relaxations of candidate slabs, 8 runs: from 12 s (at most 128 atoms) to 9.4 min (at most 128 atoms, 12 faces) on 16 vCPUs (AMD EPYC), summing to 33 min.", "r²SCAN single point, 19 runs: from 17 s (37 atoms, 30 k-points) to 7.8 min (111 atoms, 56 k-points, cell with vacuum) on 16 vCPUs (AMD EPYC), summing to 54 min.", "r²SCAN single point, 2 runs (222 atoms, 28 k-points, cell with vacuum): 11 to 13 min each on 32 vCPUs (AMD EPYC).", "r²SCAN single point with band energies (37 atoms, 18 k-points, bands at 1 k-point): 12 s on 16 vCPUs (AMD EPYC).", "HSE06 single point with band energies (37 atoms, 18 k-points, bands at 5 k-points): 79 s on 16 vCPUs (AMD EPYC).", "Together these used 37 vCPU-hours.", "These runs were for 8 cuts of its faces together."]}}